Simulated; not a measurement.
{"formula": "RbAg2SbS4", "space_group": "P3_221", "property": "Bader charges", "method": {"name": "r²SCAN+rVV10, with Bader's analysis of the density", "program": "our DFT code", "known_error": "In our tests on over 100 crystals, our DFT code's and VASP's mean charges of an element differed by 0.01 e in the median, and by about 0.3 e at most, in perchlorates, where our DFT code's match a calculation with all the electrons."}, "notes": ["A Bader charge is not an oxidation state: in a salt it's usually smaller, and in an alloy it also counts how the atoms share the space.", "Our own script averages the atoms' charges, and gives any maximum of the density on a bond between two like atoms of a non-metal or metalloid to those atoms.", "The values leave out spin–orbit coupling.", "The remaining notes are on the crystal's structure and ground state.", "r²SCAN+rVV10 puts Cu's and Ag's filled d levels too high, so such a compound's gap is typically 0.6 to 1.1 eV too narrow, and can close."], "values": {"mean_charges_e": {"Rb": 0.83, "Ag": 0.43, "Sb": 1.63, "S": -0.83}, "mean_basin_volumes_Å3": {"Rb": 26.4, "Ag": 23.4, "Sb": 19.2, "S": 29.0}}, "structure": {"cell": {"a": 6.617, "c": 16.616}, "sites": [["Rb", "3a", 0.4462, 0, "2/3"], ["Ag", "6c", 0.0952, 0.3912, 0.5719], ["Sb", "3b", 0.2795, 0, "1/6"], ["S", "6c", 0.0189, 0.4969, 0.948], ["S", "6c", 0.0948, 0.7605, 0.5071]], "relaxed_in": "r²SCAN+rVV10", "starting_structure": "a measured one from the Crystallography Open Database"}, "ground_state": {"method": "r²SCAN+rVV10", "program": "our DFT code", "energy_above_hull_meV_per_atom": 6, "magnetic_order": "none"}, "run_times": {"this_property": ["Our DFT code, r²SCAN+rVV10 single point with Bader charges (24 atoms, 72 k-points): 29 s on 16 vCPUs (AMD EPYC)."]}}